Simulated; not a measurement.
{"formula": "Cs5AgBr4", "space_group": "I4/mmm", "property": "effective masses", "method": {"name": "r²SCAN+rVV10 without spin–orbit coupling or phonons, as the bare bands' conductivity masses, averaged over each edge's carriers at 300 K", "program": "The DFT code and BoltzTraP2 26.3.1", "known_error": "In our tests against HSE06 with spin–orbit coupling, r²SCAN's mean masses were 8% off for the electrons of 12 semiconductors and 13% off for the holes of nine, which were mostly too light."}, "notes": ["A carrier's mass is the harmonic mean over directions.", "The distance to the next band is the least at one k-point, among the states within 0.1 eV of the edge.", "Values are capped at 50 mₑ. A heavier mass is only rough, and the interpolation's noise can make it far too light.", "Coordinates of k are in the reciprocal axes of the conventional cell.", "The remaining notes are on the crystal's structure and ground state.", "r²SCAN+rVV10 puts Cu's and Ag's filled d levels too high, so such a compound's gap is typically 1 to 2 eV too narrow, and can close."], "values": {"electron_mass_mₑ": 0.45, "electron_masses_by_direction_mₑ": {"in the ab plane": 0.3, "along c": "over 50"}, "electron_density_of_states_mass_mₑ": 1.3, "effective_density_of_conduction_states_at_300_K_per_cm3": 3.8e+19, "conduction_bottom_at": "zone-boundary point k = (0.5, 0, 0.5)", "distance_to_the_next_conduction_band_eV": 0.77, "hole_mass_mₑ": 0.73, "hole_masses_by_direction_mₑ": {"in the ab plane": 0.49, "along c": "over 50"}, "hole_density_of_states_mass_mₑ": 1.9, "effective_density_of_valence_states_at_300_K_per_cm3": 6.8e+19, "valence_top_at": "zone-boundary point k = (0.5, 0, 0.5)", "distance_to_the_next_valence_band_eV": 2.56}, "structure": {"cell": {"a": 5.13, "c": 36.317}, "sites": [["Cs", "2a", 0, 0, 0], ["Cs", "4e", 0, 0, 0.2], ["Cs", "4e", 0, 0, 0.3984], ["Ag", "2b", 0, 0, 0.5], ["Br", "4e", 0, 0, 0.1003], ["Br", "4e", 0, 0, 0.2993]], "relaxed_in": "r²SCAN+rVV10", "starting_structure": "a calculated one from the Alexandria database"}, "ground_state": {"method": "r²SCAN+rVV10", "program": "dft", "energy_above_hull_meV_per_atom": 84, "magnetic_order": "none"}, "notes_on_the_results": {"notes": ["Electrons, whose edge lies at the zone-boundary point k = (0.5, 0, 0.5): 0.30 mₑ in the ab plane and 20000 along c, with a harmonic mean of 0.45. Their density-of-states mass, with all bands and valleys, is 1.33 mₑ. At the edge's own wavevector, the next band lies 0.87 eV higher. Among the states within 0.1 eV of the edge, that vertical distance falls to about 0.77 eV.", "Holes, whose edge lies at the zone-boundary point k = (0.5, 0, 0.5): 0.49 mₑ in the ab plane and 4600 along c, with a harmonic mean of 0.73. Their density-of-states mass, with all bands and valleys, is 1.95 mₑ. At the edge's own wavevector, the next band lies 2.67 eV lower. Among the states within 0.1 eV of the edge, that vertical distance falls to about 2.56 eV."]}, "run_times": {"this_property": ["r²SCAN+rVV10 single point with band energies, 2 runs (10 atoms, 25 k-points): 7 s (bands at 21 k-points) and 9 s (bands at 1 k-point) on 4 vCPUs.", "r²SCAN+rVV10 single point with band energies, 5 runs (10 atoms, 25 k-points): from 8 s (bands at 154 k-points) to 30 s (bands at 320 k-points) on 16 vCPUs (Intel Xeon), summing to 93 s.", "BoltzTraP2, band interpolation and Boltzmann transport (10 atoms, 2 bands, 327 irreducible k-points): 7 s on 4 vCPUs (AMD EPYC).", "Together these used 26 vCPU-minutes."]}}